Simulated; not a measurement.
{"material": "amorphous Hf₅₁La₄₉ oxide", "family": "amorphous high-κ oxides", "design": {"base": "La", "second": "Hf", "second_percent": 51, "third": null, "third_percent": 0, "fourth": null, "fourth_percent": 0, "nitrogen": 0}, "nominal_atomic_percent": {"Hf": 18.51, "La": 17.79, "O": 63.7}, "method": "One cell of this glass, which learned potentials quenched from the melt and DFT then relaxed. One cell's values scatter about the glass's. Springs kept the hot anions from pairing. So fast a quench leaves more disorder than a real glass has, and the composition may really crystallise or unmix. VASP then calculated the cells in r²SCAN+rVV10 at one k-point, without spin. A cell counts as relaxed if no force is over 0.15 eV/Å. A learned potential proposes how the ions follow a strain or a field, and directions in which it slides are pinned. That can leave one cell's modulus a fifth too high. The moduli are Voigt's averages, an upper bound. Neighbours are counted within 1.32 times the cation's usual distance to its three nearest anions, and their means are over the cations. The mean bond length averages each kind of bond's median. The formation energy is from the elements' crystals and molecules, whose runs had their own cutoff and k-meshes, with no correction. The electrons' responses are plain r²SCAN's. The spectrum is of independent electrons on a finer mesh, with the empty bands raised by HSE06's shift. Tauc's line is fitted where α is 30,000 to 200,000 per cm, and no gap is given where it ends well below the cells' lowest transitions. The index is at 633 nm, from ε∞ in a finite field, with that spectrum's dispersion.", "check_against_measurements": {"summary": "Against measurements on dense films and bulk glasses of oxides and oxynitrides, this method's mean error, and its root-mean-square error in a change, were: density 1% low and 5% (45 cases); Young's modulus 18% low and 21% (29 cases); index 1% high and 3% (34 cases); dielectric constant κ 3% low and 37% (76 cases); Tauc gap 13% low and 23% (31 cases, and 1 with no value). Over amorphous materials of all sorts, they were 1% high and 2% for 50 bond lengths, and 1% high and 13% for 53 coordination numbers. No formation energy or thermal conductivity was compared.", "properties": {"density": {"bar": "met", "least_change_taken_as_resolved": "12%"}, "Young's modulus": {"bar": "missed, with an error in a change of 21% (23% among films), against a bar of 11% and 64% for predicting no change", "least_change_taken_as_resolved": "26%"}, "refractive index": {"bar": "missed, with an error in a change of 4.1% among films, against a bar of 3.5% and 19% for predicting no change", "least_change_taken_as_resolved": "7%"}, "dielectric constant κ": {"bar": "missed, with an error in a change of 37% (45% among films), against a bar of 15% and 90% for predicting no change", "least_change_taken_as_resolved": "57%"}, "Tauc gap": {"bar": "missed, with an error in a change of 23%, against a bar of 9% and 39% for predicting no change", "least_change_taken_as_resolved": "26%"}, "mean bond length": {"bar": "missed, with an error in a change of 2.7% among films, against a bar of 2% and 22% for predicting no change", "least_change_taken_as_resolved": "4%"}, "mean coordination number": {"bar": "missed, with an error in a change of 13% (15% among films), against a bar of 10% and 69% for predicting no change", "least_change_taken_as_resolved": "17%"}}}, "known_limit": "In the comparison with measurements, five of nine films with much La or Zr had a calculated κ of 1.6 to 1.8 times the measured one, though two of LaLuO₃ had a third too little. So a rise in κ that comes from adding either may not be real.", "atoms_in_the_cell": {"Hf": 19, "La": 18, "O": 65}, "density_g_per_cm3": 7.811, "youngs_modulus_gpa": 97.965, "mean_coordination": 6.703, "mean_bond_length_angstrom": 2.322, "formation_energy_ev_per_atom": -3.741, "bulk_modulus_gpa": 94.106, "shear_modulus_gpa": 36.926, "failures": [], "structure_from_the_learned_potential": {"cubic_cell_side_angstrom": 11.419, "positions_angstrom": {"Hf": [[1.689, 1.511, 3.433], [5.556, 2.673, 3.279], [11.002, 10.267, 3.105], [6.488, 7.425, 8.131], [2.84, 5.459, 3.639], [7.141, 2.601, 0.327], [10.86, 0.396, 8.833], [11.376, 6.255, 9.41], [5.278, 4.444, 8.973], [11.3, 8.644, 0.084], [11.059, 5.406, 5.747], [5.977, 2.113, 6.305], [2.084, 9.605, 9.187], [11.205, 6.279, 2.578], [7.164, 11.092, 8.273], [4.543, 1.155, 9.472], [5.738, 7.938, 2.433], [2.735, 3.313, 5.97], [4.979, 11.136, 3.041]], "La": [[2.856, 6.525, 11.15], [5.185, 9.239, 10.754], [7.839, 6.526, 11.343], [1.432, 10.802, 6.053], [2.41, 8.814, 2.852], [8.546, 4.66, 3.437], [8.832, 3.731, 7.995], [5.662, 5.514, 5.427], [10.615, 3.355, 0.44], [1.549, 0.248, 0.159], [3.097, 3.412, 0.939], [9.761, 8.732, 8.067], [1.417, 3.223, 9.082], [2.662, 6.952, 7.323], [8.105, 8.357, 4.843], [4.999, 9.894, 6.053], [9.304, 0.62, 5.621], [8.263, 10.683, 0.332]], "O": [[3.502, 8.083, 9.494], [11.325, 0.642, 4.188], [0.08, 8.315, 2.149], [5.815, 7.751, 6.095], [7.71, 1.436, 7.234], [2.238, 1.459, 5.518], [1.836, 5.653, 9.023], [0.703, 9.314, 4.461], [0.095, 10.148, 10.043], [1.043, 6.214, 4.428], [3.374, 5.357, 5.641], [5.881, 2.654, 10.042], [6.917, 5.618, 9.252], [0.468, 6.699, 11.321], [4.462, 9.666, 1.743], [3.805, 3.0, 7.954], [6.819, 3.672, 1.97], [1.48, 11.029, 2.399], [4.048, 7.175, 3.543], [3.702, 1.468, 2.823], [6.251, 0.056, 10.165], [4.408, 4.344, 2.87], [5.257, 0.626, 7.597], [8.931, 10.921, 9.286], [4.615, 3.119, 5.191], [0.816, 8.109, 8.597], [5.802, 0.778, 4.683], [9.527, 4.15, 5.767], [4.823, 6.091, 7.84], [11.41, 1.601, 10.378], [6.435, 3.869, 7.229], [10.732, 6.425, 7.376], [8.32, 4.017, 11.106], [7.236, 8.238, 9.856], [8.721, 1.494, 0.591], [9.916, 6.511, 4.291], [10.373, 1.972, 7.734], [5.115, 7.166, 0.673], [7.206, 8.776, 1.239], [8.161, 7.302, 7.109], [4.181, 4.709, 10.593], [3.569, 10.858, 10.037], [7.901, 10.193, 6.594], [2.873, 9.372, 7.227], [9.465, 6.285, 1.54], [2.045, 3.53, 3.985], [9.231, 10.246, 3.99], [9.92, 7.714, 10.162], [6.134, 9.527, 3.809], [1.45, 0.121, 8.403], [10.712, 4.292, 2.683], [1.877, 9.07, 0.048], [10.598, 4.432, 9.457], [1.07, 4.206, 6.697], [5.856, 9.473, 8.222], [10.39, 10.306, 1.082], [10.638, 10.703, 7.01], [1.353, 4.106, 11.179], [1.148, 2.131, 1.615], [1.88, 5.967, 1.974], [3.045, 1.927, 10.571], [6.921, 6.651, 3.556], [6.073, 1.123, 1.85], [3.489, 10.427, 4.291], [7.054, 3.109, 4.62]]}}, "structure_relaxed_by_dft": {"cubic_cell_side_angstrom": 11.379, "positions_angstrom": {"Hf": [[1.677, 1.522, 3.425], [5.543, 2.66, 3.239], [10.955, 10.25, 3.087], [6.44, 7.41, 8.103], [2.842, 5.454, 3.631], [7.095, 2.537, 0.295], [10.818, 0.381, 8.798], [11.344, 6.228, 9.405], [5.232, 4.425, 8.919], [11.284, 8.622, 0.077], [11.001, 5.385, 5.729], [5.981, 2.099, 6.249], [2.114, 9.588, 9.135], [11.179, 6.24, 2.573], [7.142, 11.075, 8.266], [4.498, 1.165, 9.413], [5.73, 7.902, 2.441], [2.738, 3.298, 5.944], [4.953, 11.095, 3.015]], "La": [[2.864, 6.512, 11.099], [5.186, 9.222, 10.726], [7.768, 6.46, 11.313], [1.421, 10.767, 6.014], [2.387, 8.769, 2.802], [8.533, 4.627, 3.435], [8.758, 3.711, 8.034], [5.649, 5.506, 5.407], [10.54, 3.364, 0.461], [1.508, 0.257, 0.166], [3.057, 3.406, 0.942], [9.704, 8.692, 8.082], [1.375, 3.187, 9.042], [2.598, 6.91, 7.276], [8.093, 8.345, 4.824], [4.99, 9.886, 6.021], [9.283, 0.646, 5.614], [8.248, 10.642, 0.389]], "O": [[3.528, 8.074, 9.465], [11.278, 0.661, 4.189], [11.373, 8.286, 2.14], [5.797, 7.737, 6.077], [7.689, 1.462, 7.263], [2.246, 1.449, 5.478], [1.829, 5.612, 8.989], [0.666, 9.272, 4.438], [0.131, 10.126, 9.995], [1.048, 6.194, 4.426], [3.368, 5.327, 5.622], [5.844, 2.64, 9.96], [6.876, 5.597, 9.204], [0.481, 6.677, 11.308], [4.462, 9.61, 1.721], [3.763, 2.975, 7.912], [6.797, 3.655, 1.912], [1.475, 11.001, 2.406], [4.047, 7.168, 3.551], [3.69, 1.474, 2.781], [6.246, 0.093, 10.157], [4.411, 4.347, 2.86], [5.244, 0.619, 7.548], [8.91, 10.889, 9.278], [4.611, 3.103, 5.153], [0.83, 8.07, 8.656], [5.767, 0.753, 4.656], [9.432, 4.176, 5.79], [4.773, 6.079, 7.806], [11.334, 1.609, 10.338], [6.39, 3.871, 7.171], [10.752, 6.44, 7.352], [8.264, 3.921, 10.939], [7.231, 8.213, 9.82], [8.708, 1.491, 0.668], [9.879, 6.512, 4.257], [10.35, 1.955, 7.684], [5.154, 7.116, 0.669], [7.249, 8.706, 1.277], [8.13, 7.289, 7.085], [4.171, 4.687, 10.557], [3.556, 10.829, 10.016], [7.867, 10.187, 6.58], [2.845, 9.315, 7.182], [9.466, 6.045, 1.471], [2.065, 3.524, 3.946], [9.166, 10.258, 3.939], [9.879, 7.688, 10.172], [6.119, 9.498, 3.794], [1.473, 0.151, 8.362], [10.737, 4.246, 2.796], [1.894, 9.034, 0.106], [10.544, 4.418, 9.426], [1.06, 4.19, 6.653], [5.84, 9.45, 8.21], [10.412, 10.323, 1.049], [10.609, 10.635, 6.999], [1.317, 4.119, 11.151], [1.107, 2.135, 1.611], [1.895, 6.036, 1.982], [3.014, 1.928, 10.531], [6.918, 6.61, 3.546], [6.044, 1.104, 1.805], [3.462, 10.385, 4.26], [7.06, 3.032, 4.579]]}}, "run_times": ["melt and quench on the learned potential PET-MAD-S 1.6 (with VASP's single points, to correct its pressure), 4 runs (102 atoms): 7,450 to 8,497 s each on 4 vCPUs (AMD EPYC).", "r²SCAN+rVV10 relaxation in VASP, 6 runs (99 to 102 atoms): 528 to 1,577 s each on 16 vCPUs (AMD EPYC, Intel Xeon).", "r²SCAN response to a field in VASP, 4 runs (99 to 102 atoms): 2,200 to 4,049 s each on 16 vCPUs (AMD EPYC, Intel Xeon).", "r²SCAN+rVV10 force constants in VASP, 4 runs (99 to 102 atoms): 1,281 to 1,768 s each on 16 vCPUs (AMD EPYC).", "r²SCAN+rVV10 elastic constants in VASP, 6 runs (99 to 102 atoms): 1,437 to 4,310 s each on 16 vCPUs (AMD EPYC).", "HSE06 levels in VASP, 4 runs (99 to 102 atoms): 475 to 805 s each on 16 vCPUs (AMD EPYC, Intel Xeon).", "r²SCAN optical spectrum in VASP, 4 runs (99 to 102 atoms): 879 to 1,718 s each on 16 vCPUs (AMD EPYC, Intel Xeon).", "melt and quench on the learned potential PET-MAD-S 1.6, 2 runs (99 atoms): 11,687 to 11,914 s each on 4 vCPUs (AMD EPYC)."]}